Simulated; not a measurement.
{"formula": "Rb2NaAl6F21", "space_group": "C2", "property": "second-order optical susceptibility", "method": {"name": "r²SCAN perturbation theory to third order, for the electrons at low frequency with the ions held", "program": "The DFT code, with our own scripts for the figures over directions", "known_error": "In our tests on 17 crystals with gaps over 1.5 eV in r²SCAN, a main entry was typically 15% from the one measured with infrared light and at worst 3 times it, in NaNO₂, and small entries were far rougher."}, "notes": ["The response has local fields but no excitons, and keeps r²SCAN's own gap, which is about 8.2 eV on its k-mesh, though a mesh can miss the band edges.", "d is half of χ⁽²⁾, in Voigt's notation with x along a, y along b and z normal to both. Symmetry, and Kleinman's at low frequency, gives the entries that aren't listed, and all change sign in the inverted crystal.", "A powder's d is Kurtz and Perry's root mean square over orientations, which ignores phase matching. The largest d is a size, without its sign.", "Miller's ratio is the powder's d over the cube of the mean linear susceptibility.", "The remaining notes are on the crystal's structure and ground state.", "The gap of a halide in r²SCAN is typically 25 to 35% too narrow, by our tests."], "caution": "Some of these results are doubtful; see the notes after them.", "structure": {"cell": {"a": 12.044, "b": 6.975, "c": 10.149, "beta": 113.2}, "sites": [["Rb", "4c", 0.1368, 0, 0.9067], ["Na", "2a", 0, 0.4787, 0], ["Al", "4c", 0.0635, 0.4651, 0.6909], ["Al", "4c", 0.1867, 0.2154, 0.31], ["Al", "4c", 0.1867, 0.716, 0.307], ["F", "2b", 0, 0.5127, 0.5], ["F", "4c", 0.0347, 0.6489, 0.2861], ["F", "4c", 0.0526, 0.2839, 0.3397], ["F", "4c", 0.1075, 0.2239, 0.1252], ["F", "4c", 0.1231, 0.4222, 0.8757], ["F", "4c", 0.1402, 0.717, 0.12], ["F", "4c", 0.1454, 0.9647, 0.3118], ["F", "4c", 0.1603, 0.2833, 0.6641], ["F", "4c", 0.1754, 0.6495, 0.712], ["F", "4c", 0.2308, 0.4656, 0.3133], ["F", "4c", 0.2305, 0.7045, 0.4989]], "relaxed_in": "r²SCAN", "starting_structure": "a measured one from the Crystallography Open Database"}, "values": {"powder_d_pm_per_V": 0.03, "largest_d_with_pump_and_harmonic_polarised_alike_pm_per_V": 0.05, "light_polarised_for_that_d": "at θ = 79° from z and φ = 113° from x", "d_pm_per_V": {"d22": 0.05, "d14": -0.02, "d23": -0.02, "d16": 0.02}, "refractive_indices_for_light_polarised": {"at θ = 4° from z and φ = 0° from x": 1.364, "at θ = 86° from z and φ = 180° from x": 1.369, "along b": 1.37}, "miller_ratio_pm_per_V": 0.05}, "ground_state": {"method": "r²SCAN", "program": "dft", "energy_above_hull_meV_per_atom": 1, "magnetic_order": "none"}, "notes_on_the_results": {"notes": ["A polar vibration, at 26i cm⁻¹, is too near zero to tell whether the crystal would distort."]}, "run_times": {"this_property": ["r²SCAN DFPT Raman tensors and χ⁽²⁾ with their ground state (30 atoms, 18 k-points, further k-points of its own for the field's response): 26 s on 16 vCPUs (AMD EPYC)."]}}